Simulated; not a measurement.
{"formula": "Ti2Ni9Pd", "space_group": "P4/mmm", "property": "magnetic ground state among collinear orders", "method": {"name": "r²SCAN", "program": "dft", "known_error": "On metals of V to Ni other than oxides and halides in our tests, it told rightly whether a magnet has a net moment or is an antiferromagnet in 82 of 96, made strong magnets' net moments 14% too large on average, and gave moments to 13 of 22 that have no magnetic order. Its competing phases and elements may have used any of our builds. Put on one zero, their energies agreed within 0.13 meV per atom in nine of ten, but about one magnetic run in fifty ended in another state."}, "notes": ["The moments are spins alone, and a site's is that within a sphere whose radius is about 0.4 of its atom's shortest bond.", "A label such as Ni1 counts that element's sites, in the structure's order.", "Moments that are too large can reverse the polarisation's sign, as they do in iron.", "In our tests r²SCAN made most magnetic metals' net moments too large, a few by over half. A weak moment can be several times too large, and even a large one may not be real."], "caution": "Some of these results are doubtful; see the notes after them.", "structure": {"cell": {"a": 3.583, "c": 10.754}, "sites": [["Ti", "2g", 0, 0, 0.3323], ["Ni", "1c", 0.5, 0.5, 0], ["Ni", "2e", 0, 0.5, 0.5], ["Ni", "2h", 0.5, 0.5, 0.3364], ["Ni", "4i", 0, 0.5, 0.1713], ["Pd", "1a", 0, 0, 0]], "relaxed_in": "r²SCAN", "starting_structure": "a calculated one from the Alexandria database"}, "values": {"magnetic_order": "ferromagnetic", "kind_of_order_is_decided_in_this_method": false, "net_moment_μB_per_formula_unit": 2.02, "magnetisation_T": 0.17, "site_moments_μB": {"Ti": -0.11, "Ni1": 0.66, "Ni3": 0.09, "Ni4": 0.38, "Pd": 0.19}, "spin_polarisation_at_fermi_level_percent": -63, "list_of_orders": [{"order": "parallel spins", "energy_meV_per_magnetic_atom": 0}, {"order": "spins opposed in none of the Ni1–Ni4 pairs at 2.57 Å and all of the Ni4–Ni4 pairs at 7.07 Å", "energy_meV_per_magnetic_atom": 1.2}, {"order": "spins opposed in half of the Ni1–Ni4 pairs at 2.57 Å and none of the Ni4–Ni4 pairs at 7.07 Å", "energy_meV_per_magnetic_atom": 2.9}]}, "ground_state": {"method": "r²SCAN", "program": "dft", "energy_above_hull_meV_per_atom": 69}, "notes_on_the_results": {"notes": ["By their coarse meshes of k-points, the list's energies can be several meV off.", "The polarisation is averaged over about 0.1 eV, and is negative since it favours the minority spin.", "The magnetic order is undecided, since the lowest states are too close to rank with confidence. One of them has opposed spins and no net moment, and the values are for another.", "This is the lowest state found from 17 collinear starts. The list's distances and energies, per magnetic atom, are from rougher runs with fewer k-points, on the structure relaxed from parallel spins. With the full k-points, and relaxed only where that promised a gain, the best other state lies 1.3 meV per magnetic atom higher. The list leaves out the state without moments, which lies at +19.7. The atoms that count as magnetic here are 5/9 of the Ni."]}}